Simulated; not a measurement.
{"formula": "Ca2GaRhO6", "space_group": "P2_1/c", "property": "orbital make-up of the electronic states", "method": {"name": "r²SCAN, with Löwdin's projections of the states", "program": "our DFT code", "known_error": "In our tests on 61 crystals, our DFT code and VASP agreed within 0.05 eV on a centre and 1 point on a share nine times in ten, but another choice of orbitals often changes a share by 10 to 60% of itself, and typically moves a centre by 0.1 eV, or by 0.3 for an early metal's d and 0.7 for a metal's p."}, "notes": ["Our DFT code projects the states on free atoms' orbitals, made orthogonal by Löwdin's method, and our own script averages over energy, so counts and shares are approximate.", "A shell's centre is the mean energy of the middle 80% of its filled states, over all its element's atoms, and its marks are the means around their 10% and 90% points. Its count includes its share of the bonds, so a formally empty shell has one too.", "What a shell has below the lowest energy that is counted, as in the 2s bands of N, O and F, is left out, so its count can be short.", "Energies are from the Fermi level, and states are counted down to −12 eV, or −17 for Ga 4s. A shell may have gaps between its marks, so its centre is a mean and needn't be a level. Weight in a distant band can pull a mark far out, and the centre too.", "Densities of states are of both spins, and are converged to about 5%, except beside narrow peaks and in dips. Those at the Fermi level are averaged over about 0.1 eV, so beside a steep edge they take in its tail.", "The rest of the states lies in shells that aren't named, such as most elements' outer s, or in no orbital, as between the atoms. Most metals' empty p shells aren't projected on, so their neighbours' counts and shares take in part of that weight.", "The empty d shell of Ca is projected on for the shares, and not for the counts.", "The d shell of Ca is wide enough to take in part of the neighbours' states, so its weight at the Fermi level can be too high.", "The remaining notes are on the crystal's structure and ground state.", "Without a U, r²SCAN can turn an insulating oxide or halide with moments into a metal.", "r²SCAN can give a metal moments that are too large, or that the real one lacks, and can choose the wrong order."], "caution": "The crystal's structure or ground state is in some doubt; see the notes after the results.", "structure": {"cell": {"a": 5.338, "b": 5.472, "c": 9.277, "beta": 125.03}, "sites": [["Ca", "4e", 0.2607, 0.0526, 0.749], ["Ga", "2a", 0, 0, 0], ["Rh", "2d", 0.5, 0, 0.5], ["O", "4e", 0.1625, 0.0233, 0.2495], ["O", "4e", 0.249, 0.7032, 0.0436], ["O", "4e", 0.3443, 0.2055, 0.0467]], "relaxed_in": "r²SCAN", "starting_structure": "a calculated one from the Alexandria database"}, "values": {"filled_shells": {"Ga 4s": {"electrons_per_atom": 0.5, "centre_eV": -6.98, "lower_mark_eV": -7.8, "upper_mark_eV": -3.5}, "Ga 4p": {"electrons_per_atom": 0.7, "centre_eV": -4.74, "lower_mark_eV": -6.3, "upper_mark_eV": -2.1}, "Rh 4d": {"electrons_per_atom": 6.7, "centre_eV": -4.2, "lower_mark_eV": -6.4, "upper_mark_eV": -0.5}, "O 2p": {"electrons_per_atom": 5.0, "centre_eV": -2.93, "lower_mark_eV": -5.9, "upper_mark_eV": -1.1}}, "states_at_the_fermi_level_per_eV_per_atom": 0.35, "mean_states_per_eV_per_atom_in_ranges_from_the_fermi_level": {"−1.5 to 0 eV": 0.51, "−0.3 to 0 eV": 0.34, "0 to 0.3 eV": 0.37, "0 to 1.5 eV": 0.13}, "shares_at_the_fermi_level_percent": {"Rh 4d": 50, "O 2p": 44, "Ca 3d": 2, "Ga 4p": 1, "the rest": 3}, "states_at_the_fermi_level_per_eV_per_atom_of_its_element": {"Ca 3d": 0.039, "Ga 4s": 0.011, "Ga 4p": 0.033, "Rh 4d": 1.73, "O 2p": 0.25}}, "ground_state": {"method": "r²SCAN", "program": "our DFT code", "energy_above_hull_meV_per_atom": 37, "magnetic_order": "ferromagnetic", "kind_of_order_is_decided_in_this_method": false}, "notes_on_the_results": {"notes": ["Within 1.5 eV of the Fermi level the density of states, per eV and atom and averaged over about 0.1 eV, is highest (1.21) at the lower end of that range. Within 1.5 eV of the Fermi level it is lowest (0.000) at +1.30 eV.", "The remaining notes are on the crystal's structure and ground state.", "The magnetic order is undecided, since the lowest states are too close to rank with confidence.", "The ground state leaves out spin–orbit coupling, which is strong on Rh, and can change or remove the moments, and with them the order and any gap."]}, "run_times": {"this_property": ["Our DFT code, r²SCAN single point with density of states, 2 runs (20 atoms, 245 k-points, 1,296-point k-mesh for the density of states, spin-polarised): 2.1 to 2.4 min each on 16 vCPUs (AMD EPYC).", "Of these, the runs added for the analysis of the shells (methods run: r²SCAN) used 38 vCPU-minutes.", "Of these, the runs added for the analysis of the Fermi level (methods run: r²SCAN) used 34 vCPU-minutes.", "A calculation may also rest on runs that weren't added for it."]}}